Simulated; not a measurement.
{"series": "On GaF₃(01-12) at its fivefold site, a reagent hands one Br to one Ga atom, and leaves with one of the surface's halogen atoms", "what_changes": "the reagent", "about": "These values are gathered from the members' own records, and the series may have further members that aren't given here. A pair of members is compared in the methods that have both. The methods disagree on it if two put it in opposite orders, each by more than any stated margin, and it's otherwise too close to tell if one is within that margin. Signs are counted likewise. A percentage is null where the mean size is within the margin. Agreement between methods doesn't show that they're right.", "quantities": [{"quantity": "the barrier from the lowest earlier minimum on the surface to the saddle, in eV", "methods_and_checks": ["A model of a step in thermal atomic layer etching. Materials and reagents are varied systematically, so this pair needn't be a known or workable etch. A star marks what is bound to the surface. Each gas is the one written molecule, though some would condense or form dimers, as those of Al and Ga do strongly. Plane-wave PAW DFT on slabs in the DFT code, with no zero-point terms. A learned potential proposed the structures, r²SCAN+rVV10 converged them, and any other method is a single point on those. This sort missed our check against the temperatures at which chlorosilanes begin to exchange Cl for F on fluoride powders, which tests only an order. Over 14 cases, the path's highest point over the free reagent in r²SCAN+rVV10 put 16 of 22 like pairs (73%) in the measured order, where the mark was 75% and chance gives 50%. No other reagent or sort of surface was tested. Si(CH₃)₄, which doesn't react, lay above SiCl₄ on 5 of the 5 fluorides that have both values, where the mark was 5 of 6. No single step's measured barrier was found. RPBE has no dispersion term, so can put a state that dispersion binds, as it does a large adsorbed molecule, far too high. The methods' agreement is therefore also counted without it. A search with twice the effort and another seed led DFT to a highest saddle or a product over 0.1 eV lower in 8 of 28 repeated cases (by up to 1.19 eV), and to another sort of outcome in 3. On bare oxides alone, it found a lower one in 4 of 7. "], "members": [{"member": "BBr₃", "note": "F* + BBr₃ → Br* + BFBr₂. B goes to a terminal F that isn't bonded to that Ga atom. The B–F bond forms before the path's start. Any barrier on the way into that adduct is unknown. In r²SCAN+rVV10 this path's own products lie 0.3 eV above the saddle. Its own record lists a doubt. Its saddle is very loose, or another motion's.", "r²SCAN+rVV10": 0.14, "HSE06-D3(BJ)": 0.17, "rev-vdW-DF2": 0.11, "RPBE": 0.04, "ωB97M-V": 0.1}, {"member": "HBr", "note": "F* + HBr → Br* + HF. H goes to a terminal F that isn't bonded to that Ga atom. The H–F bond is already made at the path's start, and its forming may have a barrier. In r²SCAN+rVV10 this path's own products lie 0.1 eV above the saddle. Its own record lists a doubt. Its path starts with one bond already parted, for which no saddle was located.", "r²SCAN+rVV10": 0.82, "HSE06-D3(BJ)": 0.77, "rev-vdW-DF2": 0.71, "RPBE": 0.66, "ωB97M-V": 0.69}], "agreement": {"margin": 0.03, "all methods but RPBE": {"on_each_member's_sign": {"agree": 2, "disagree": 0}, "on_each_pair's_order": {"agree": 1, "disagree": 0}}, "all methods": {"on_each_member's_sign": {"agree": 2, "disagree": 0}, "on_each_pair's_order": {"agree": 1, "disagree": 0}}, "HSE06-D3(BJ) against r²SCAN+rVV10": {"on_each_member's_sign": {"agree": 2, "disagree": 0}, "on_each_pair's_order": {"agree": 1, "disagree": 0}, "mean_difference": -0.01, "mean_absolute_difference_as_percent_of_the_mean_size": 8.3, "mean_absolute_difference_in_changes_between_members_as_percent_of_their_mean_size": 11.8}, "rev-vdW-DF2 against r²SCAN+rVV10": {"on_each_member's_sign": {"agree": 2, "disagree": 0}, "on_each_pair's_order": {"agree": 1, "disagree": 0}, "mean_difference": -0.07, "mean_absolute_difference_as_percent_of_the_mean_size": 14.6, "mean_absolute_difference_in_changes_between_members_as_percent_of_their_mean_size": 11.8}, "ωB97M-V against r²SCAN+rVV10": {"on_each_member's_sign": {"agree": 2, "disagree": 0}, "on_each_pair's_order": {"agree": 1, "disagree": 0}, "mean_difference": -0.085, "mean_absolute_difference_as_percent_of_the_mean_size": 17.7, "mean_absolute_difference_in_changes_between_members_as_percent_of_their_mean_size": 13.2}, "RPBE against r²SCAN+rVV10": {"on_each_member's_sign": {"agree": 2, "disagree": 0}, "on_each_pair's_order": {"agree": 1, "disagree": 0}, "mean_difference": -0.13, "mean_absolute_difference_as_percent_of_the_mean_size": 27.1, "mean_absolute_difference_in_changes_between_members_as_percent_of_their_mean_size": 8.8}}}, {"quantity": "the largest rise on the whole way from the reactants to the products, any desorption included, in eV", "methods_and_checks": ["A model of a step in thermal atomic layer etching. Materials and reagents are varied systematically, so this pair needn't be a known or workable etch. A star marks what is bound to the surface. Each gas is the one written molecule, though some would condense or form dimers, as those of Al and Ga do strongly. Plane-wave PAW DFT on slabs in the DFT code, with no zero-point terms. A learned potential proposed the structures, r²SCAN+rVV10 converged them, and any other method is a single point on those. This sort missed our check against the temperatures at which chlorosilanes begin to exchange Cl for F on fluoride powders, which tests only an order. Over 14 cases, the path's highest point over the free reagent in r²SCAN+rVV10 put 16 of 22 like pairs (73%) in the measured order, where the mark was 75% and chance gives 50%. No other reagent or sort of surface was tested. Si(CH₃)₄, which doesn't react, lay above SiCl₄ on 5 of the 5 fluorides that have both values, where the mark was 5 of 6. No single step's measured barrier was found. RPBE has no dispersion term, so can put a state that dispersion binds, as it does a large adsorbed molecule, far too high. The methods' agreement is therefore also counted without it. A search with twice the effort and another seed led DFT to a highest saddle or a product over 0.1 eV lower in 8 of 28 repeated cases (by up to 1.19 eV), and to another sort of outcome in 3. On bare oxides alone, it found a lower one in 4 of 7. "], "members": [{"member": "BBr₃", "note": "F* + BBr₃ → Br* + BFBr₂. B goes to a terminal F that isn't bonded to that Ga atom. The B–F bond forms before the path's start. Any barrier on the way into that adduct is unknown. In r²SCAN+rVV10 this path's own products lie 0.3 eV above the saddle. In r²SCAN+rVV10 it is the leaving molecule's desorption (with any later settling of the surface), after the exchange, from the most strongly bound state that a separate search found, into which no path was calculated. Along the path alone it's 0.41 eV. Its own record lists a doubt.", "r²SCAN+rVV10": 1.41, "HSE06-D3(BJ)": 1.27, "rev-vdW-DF2": 1.08, "RPBE": 0.14, "ωB97M-V": 1.34}, {"member": "HBr", "note": "F* + HBr → Br* + HF. H goes to a terminal F that isn't bonded to that Ga atom. The H–F bond is already made at the path's start, and its forming may have a barrier. In r²SCAN+rVV10 this path's own products lie 0.1 eV above the saddle. Its own record lists a doubt. Its path starts with one bond already parted, for which no saddle was located.", "r²SCAN+rVV10": 1.44, "HSE06-D3(BJ)": 1.21, "rev-vdW-DF2": 1.19, "RPBE": 0.67, "ωB97M-V": 1.29}], "agreement": {"margin": 0.03, "all methods but RPBE": {"on_each_member's_sign": {"agree": 2, "disagree": 0}, "on_each_pair's_order": {"agree": 0, "disagree": 1}}, "all methods": {"on_each_member's_sign": {"agree": 2, "disagree": 0}, "on_each_pair's_order": {"agree": 0, "disagree": 1}}, "HSE06-D3(BJ) against r²SCAN+rVV10": {"on_each_member's_sign": {"agree": 2, "disagree": 0}, "on_each_pair's_order": {"agree": 0, "disagree": 0, "too_close_to_tell": 1}, "mean_difference": -0.185, "mean_absolute_difference_as_percent_of_the_mean_size": 13.0, "mean_absolute_difference_in_changes_between_members_as_percent_of_their_mean_size": 300.0}, "rev-vdW-DF2 against r²SCAN+rVV10": {"on_each_member's_sign": {"agree": 2, "disagree": 0}, "on_each_pair's_order": {"agree": 0, "disagree": 0, "too_close_to_tell": 1}, "mean_difference": -0.29, "mean_absolute_difference_as_percent_of_the_mean_size": 20.4, "mean_absolute_difference_in_changes_between_members_as_percent_of_their_mean_size": 266.7}, "ωB97M-V against r²SCAN+rVV10": {"on_each_member's_sign": {"agree": 2, "disagree": 0}, "on_each_pair's_order": {"agree": 0, "disagree": 0, "too_close_to_tell": 1}, "mean_difference": -0.11, "mean_absolute_difference_as_percent_of_the_mean_size": 7.7, "mean_absolute_difference_in_changes_between_members_as_percent_of_their_mean_size": 266.7}, "RPBE against r²SCAN+rVV10": {"on_each_member's_sign": {"agree": 2, "disagree": 0}, "on_each_pair's_order": {"agree": 0, "disagree": 0, "too_close_to_tell": 1}, "mean_difference": -1.02, "mean_absolute_difference_as_percent_of_the_mean_size": 71.6, "mean_absolute_difference_in_changes_between_members_as_percent_of_their_mean_size": 1666.7}}}, {"quantity": "the saddle's energy from the gas, in eV", "methods_and_checks": ["A model of a step in thermal atomic layer etching. Materials and reagents are varied systematically, so this pair needn't be a known or workable etch. A star marks what is bound to the surface. Each gas is the one written molecule, though some would condense or form dimers, as those of Al and Ga do strongly. Plane-wave PAW DFT on slabs in the DFT code, with no zero-point terms. A learned potential proposed the structures, r²SCAN+rVV10 converged them, and any other method is a single point on those. This sort missed our check against the temperatures at which chlorosilanes begin to exchange Cl for F on fluoride powders, which tests only an order. Over 14 cases, the path's highest point over the free reagent in r²SCAN+rVV10 put 16 of 22 like pairs (73%) in the measured order, where the mark was 75% and chance gives 50%. No other reagent or sort of surface was tested. Si(CH₃)₄, which doesn't react, lay above SiCl₄ on 5 of the 5 fluorides that have both values, where the mark was 5 of 6. No single step's measured barrier was found. RPBE has no dispersion term, so can put a state that dispersion binds, as it does a large adsorbed molecule, far too high. The methods' agreement is therefore also counted without it. A search with twice the effort and another seed led DFT to a highest saddle or a product over 0.1 eV lower in 8 of 28 repeated cases (by up to 1.19 eV), and to another sort of outcome in 3. On bare oxides alone, it found a lower one in 4 of 7. "], "members": [{"member": "BBr₃", "note": "F* + BBr₃ → Br* + BFBr₂. B goes to a terminal F that isn't bonded to that Ga atom. The B–F bond forms before the path's start. Any barrier on the way into that adduct is unknown. In r²SCAN+rVV10 this path's own products lie 0.3 eV above the saddle. Its own record lists a doubt. Its saddle is very loose, or another motion's.", "r²SCAN+rVV10": -1.16, "HSE06-D3(BJ)": -1.05, "rev-vdW-DF2": -0.89, "RPBE": 0.11, "ωB97M-V": -1.18}, {"member": "HBr", "note": "F* + HBr → Br* + HF. H goes to a terminal F that isn't bonded to that Ga atom. The H–F bond is already made at the path's start, and its forming may have a barrier. In r²SCAN+rVV10 this path's own products lie 0.1 eV above the saddle. Its own record lists a doubt. Its path starts with one bond already parted, for which no saddle was located.", "r²SCAN+rVV10": -0.39, "HSE06-D3(BJ)": -0.31, "rev-vdW-DF2": -0.29, "RPBE": 0.3, "ωB97M-V": -0.34}], "agreement": {"margin": 0.03, "all methods but RPBE": {"on_each_member's_sign": {"agree": 2, "disagree": 0}, "on_each_pair's_order": {"agree": 1, "disagree": 0}}, "all methods": {"on_each_member's_sign": {"agree": 0, "disagree": 2}, "on_each_pair's_order": {"agree": 1, "disagree": 0}}, "HSE06-D3(BJ) against r²SCAN+rVV10": {"on_each_member's_sign": {"agree": 2, "disagree": 0}, "on_each_pair's_order": {"agree": 1, "disagree": 0}, "mean_difference": 0.095, "mean_absolute_difference_as_percent_of_the_mean_size": 12.3, "mean_absolute_difference_in_changes_between_members_as_percent_of_their_mean_size": 3.9}, "rev-vdW-DF2 against r²SCAN+rVV10": {"on_each_member's_sign": {"agree": 2, "disagree": 0}, "on_each_pair's_order": {"agree": 1, "disagree": 0}, "mean_difference": 0.185, "mean_absolute_difference_as_percent_of_the_mean_size": 23.9, "mean_absolute_difference_in_changes_between_members_as_percent_of_their_mean_size": 22.1}, "ωB97M-V against r²SCAN+rVV10": {"on_each_member's_sign": {"agree": 2, "disagree": 0}, "on_each_pair's_order": {"agree": 1, "disagree": 0}, "mean_difference": 0.015, "mean_absolute_difference_as_percent_of_the_mean_size": 4.5, "mean_absolute_difference_in_changes_between_members_as_percent_of_their_mean_size": 9.1}, "RPBE against r²SCAN+rVV10": {"on_each_member's_sign": {"agree": 0, "disagree": 2}, "on_each_pair's_order": {"agree": 1, "disagree": 0}, "mean_difference": 0.98, "mean_absolute_difference_as_percent_of_the_mean_size": 126.5, "mean_absolute_difference_in_changes_between_members_as_percent_of_their_mean_size": 75.3}}}, {"quantity": "the reaction energy, in eV", "methods_and_checks": ["A model of a step in thermal atomic layer etching. Materials and reagents are varied systematically, so this pair needn't be a known or workable etch. A star marks what is bound to the surface. Each gas is the one written molecule, though some would condense or form dimers, as those of Al and Ga do strongly. Plane-wave PAW DFT on slabs in the DFT code, with no zero-point terms. A learned potential proposed the structures, r²SCAN+rVV10 converged them, and any other method is a single point on those. This sort missed our check against the temperatures at which chlorosilanes begin to exchange Cl for F on fluoride powders, which tests only an order. Over 14 cases, the path's highest point over the free reagent in r²SCAN+rVV10 put 16 of 22 like pairs (73%) in the measured order, where the mark was 75% and chance gives 50%. No other reagent or sort of surface was tested. Si(CH₃)₄, which doesn't react, lay above SiCl₄ on 5 of the 5 fluorides that have both values, where the mark was 5 of 6. No single step's measured barrier was found. RPBE has no dispersion term, so can put a state that dispersion binds, as it does a large adsorbed molecule, far too high. The methods' agreement is therefore also counted without it. A search with twice the effort and another seed led DFT to a highest saddle or a product over 0.1 eV lower in 8 of 28 repeated cases (by up to 1.19 eV), and to another sort of outcome in 3. On bare oxides alone, it found a lower one in 4 of 7. "], "members": [{"member": "BBr₃", "note": "F* + BBr₃ → Br* + BFBr₂. Its own record lists a doubt. ", "r²SCAN+rVV10": -0.89, "HSE06-D3(BJ)": -0.89, "rev-vdW-DF2": -0.86, "RPBE": -0.56, "ωB97M-V": -0.93}, {"member": "HBr", "note": "F* + HBr → Br* + HF. Its own record lists a doubt.", "r²SCAN+rVV10": -0.24, "HSE06-D3(BJ)": -0.32, "rev-vdW-DF2": -0.26, "RPBE": 0.02, "ωB97M-V": -0.26}], "agreement": {"margin": 0.03, "all methods but RPBE": {"on_each_member's_sign": {"agree": 2, "disagree": 0}, "on_each_pair's_order": {"agree": 1, "disagree": 0}}, "all methods": {"on_each_member's_sign": {"agree": 1, "disagree": 0, "too_close_to_tell": 1}, "on_each_pair's_order": {"agree": 1, "disagree": 0}}, "HSE06-D3(BJ) against r²SCAN+rVV10": {"on_each_member's_sign": {"agree": 2, "disagree": 0}, "on_each_pair's_order": {"agree": 1, "disagree": 0}, "mean_difference": -0.04, "mean_absolute_difference_as_percent_of_the_mean_size": 7.1, "mean_absolute_difference_in_changes_between_members_as_percent_of_their_mean_size": 12.3}, "rev-vdW-DF2 against r²SCAN+rVV10": {"on_each_member's_sign": {"agree": 2, "disagree": 0}, "on_each_pair's_order": {"agree": 1, "disagree": 0}, "mean_difference": 0.005, "mean_absolute_difference_as_percent_of_the_mean_size": 4.4, "mean_absolute_difference_in_changes_between_members_as_percent_of_their_mean_size": 7.7}, "ωB97M-V against r²SCAN+rVV10": {"on_each_member's_sign": {"agree": 2, "disagree": 0}, "on_each_pair's_order": {"agree": 1, "disagree": 0}, "mean_difference": -0.03, "mean_absolute_difference_as_percent_of_the_mean_size": 5.3, "mean_absolute_difference_in_changes_between_members_as_percent_of_their_mean_size": 3.1}, "RPBE against r²SCAN+rVV10": {"on_each_member's_sign": {"agree": 1, "disagree": 0, "too_close_to_tell": 1}, "on_each_pair's_order": {"agree": 1, "disagree": 0}, "mean_difference": 0.295, "mean_absolute_difference_as_percent_of_the_mean_size": 52.2, "mean_absolute_difference_in_changes_between_members_as_percent_of_their_mean_size": 10.8}}}]}